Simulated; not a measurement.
{"formula": "CdGaICl4", "space_group": "C2/m", "property": "electric field gradients and quadrupole couplings", "method": {"name": "r²SCAN+rVV10", "program": "dft", "known_error": "In our tests on 74 crystals, 83 quadrupole couplings of various elements lay typically 10% from the measured ones, and within 25% four times in five, though small ones can be far off."}, "notes": ["The gradients are for atoms at rest. Vzz is the tensor's principal value of largest size. A coupling is the size of eQVzz/h, for the isotope's tabulated quadrupole moment Q (Stone, IAEA, INDC(NDS)-0833, 2021). A site's number counts its element's sites in the structure's order.", "Spin–orbit coupling is left out, which can move the gradients at and beside I. In our tests it moved some heavy elements' by next to nothing, and Bi's in Bi₂Se₃ by over half.", "The remaining notes are on the crystal's structure and ground state.", "The gap of a halide in r²SCAN+rVV10 is typically 25 to 35% too narrow, by our tests."], "caution": "Some of these results are doubtful; see the notes after them.", "values": {"sites": {"Cd": {"Vzz_1e21_V_per_m2": -9.28, "asymmetry": 0.3}, "Ga": {"Vzz_1e21_V_per_m2": -7.3, "asymmetry": 0.15, "isotope": "69Ga", "quadrupole_coupling_size_MHz": 30.2, "highest_NQR_line_MHz": 15.1}, "I": {"Vzz_1e21_V_per_m2": -47.8, "asymmetry": 0.19, "isotope": "127I", "quadrupole_coupling_size_MHz": 795, "highest_NQR_line_MHz": 237}, "Cl1": {"Vzz_1e21_V_per_m2": 20.6, "asymmetry": 0.0, "Vzz_axis": "towards a neighbouring Ga", "isotope": "35Cl", "quadrupole_coupling_size_MHz": 40.7, "highest_NQR_line_MHz": 20.4}, "Cl2": {"Vzz_1e21_V_per_m2": 17.7, "asymmetry": 0.32, "Vzz_axis": "towards a neighbouring Ga", "isotope": "35Cl", "quadrupole_coupling_size_MHz": 35.0, "highest_NQR_line_MHz": 17.8}, "Cl3": {"Vzz_1e21_V_per_m2": -13.6, "asymmetry": 0.86, "Vzz_axis": "at 89° to its shortest bond (to Ga)", "isotope": "35Cl", "quadrupole_coupling_size_MHz": 26.8, "highest_NQR_line_MHz": 15.0}}}, "structure": {"cell": {"a": 19.326, "b": 6.995, "c": 6.128, "beta": 91.17}, "sites": [["Cd", "4i", 0.082, 0, 0.221], ["Ga", "4i", 0.3656, 0, 0.5998], ["I", "4i", 0.0635, 0, 0.7458], ["Cl", "4i", 0.3506, 0, 0.2544], ["Cl", "4i", 0.4667, 0, 0.7512], ["Cl", "8j", 0.1846, 0.2401, 0.2615]], "relaxed_in": "r²SCAN+rVV10", "starting_structure": "a calculated one from the Alexandria database"}, "ground_state": {"method": "r²SCAN+rVV10", "program": "dft", "energy_above_hull_meV_per_atom": 64, "magnetic_order": "none"}, "notes_on_the_results": {"notes": ["By Löwdin's projections, Cl1's p orbital along the axis of Vzz holds 1.59 electrons, and the two across it 1.91 each on average; Cl2's p orbital along the axis of Vzz holds 1.61 electrons, and the two across it 1.91 each on average; Cl3's p orbital along the axis of Vzz holds 1.94 electrons, and the two across it 1.75 each on average. These counts move charge from anions to cations, so they compare only between sites with like neighbours, and to about 0.03 electron. In our tests such counts followed large changes of a gradient, but not always those of about 10%.", "Where the asymmetry is near 1, Vzz's sign and axis say little.", "The remaining notes are on the crystal's structure and ground state.", "The crystal's relaxation moved far from the starting structure."]}, "run_times": {"this_property": ["r²SCAN+rVV10 single point with electric field gradients (14 atoms, 96 k-points): 7 s on 16 vCPUs (AMD EPYC).", "r²SCAN+rVV10 single point (14 atoms, 96 k-points): 9 s on 16 vCPUs (AMD EPYC).", "Together these used 4.3 vCPU-minutes."]}}